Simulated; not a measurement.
{"formula": "ScFeSi", "space_group": "Pnma", "property": "relaxed structure and formation energy", "method": {"name": "r²SCAN", "program": "dft", "known_error": "On magnetic metals in our tests, it missed measured formation enthalpies by 0.08 eV per atom and volumes by 2% on average."}, "notes": ["A learned potential took the relaxation's first steps, and DFT finished it. No distortion of lower symmetry was looked for, except any that an order of spins or orbitals brings, so the crystal may be unstable against one.", "The hull is built from a list of measured and predicted phases of these elements, in the same method. Most of those were relaxed by a learned potential and then loosely by DFT, which in a few left the potential's cell as it was.", "In our tests the cohesive energies of 22 transition metals missed by 0.4 eV per atom on average, and a compound carries its elements' errors in proportion.", "The states at the Fermi level are averaged over about 0.1 eV.", "The formation energy is relative to hcp Sc (ferromagnetic in r²SCAN, unlike the real metal; the moments lower it by about 40 meV per atom), ferromagnetic bcc Fe and diamond Si.", "r²SCAN puts the magnetic metals Cr, Fe and Co too low in energy beside many of their compounds, so one that has been made can seem unstable, most of all where that element is among its competing phases. In our tests, the formation energies of CoSb, Co₂P, Zr₂Co, HfCo₂, FeGe, FeSi and Cr₃Si lay about 0.1 to 0.2 eV per atom above measured ones, but those of Pt's alloys with Cr or Fe (CrPt₃, FePt, FePt₃ and Fe₃Pt) lay about as far below.", "r²SCAN can give a metal moments that are too large, or that the real one lacks, and can choose the wrong order."], "caution": "Some of these results are doubtful; see the notes after them.", "values": {"formation_energy_eV_per_atom": -0.608, "energy_above_hull_meV_per_atom": 0, "cohesive_energy_eV_per_atom": 5.06, "band_gap_eV": 0.0, "states_at_fermi_level_per_eV_per_atom": 0.41, "unenhanced_sommerfeld_coefficient_mJ_per_K2_per_mol_of_atoms": 0.97, "density_g_per_cm3": 4.64, "volume_Å3_per_atom": 15.38, "magnetic_order": "antiferromagnetic", "kind_of_order_is_decided_in_this_method": true, "net_moment_μB_per_formula_unit": 0.0, "dimensions_of_bonding": 3, "is_polar": false, "nearest_neighbours_Å": {"Fe–Si": 2.4, "Sc–Si": 2.71}, "neighbours": {"Sc": "5 Si (2 at 2.71, 2 at 2.73 and 1 at 2.79 Å), 6 Fe at 2.93 to 3.19 Å and 4 Sc (2 at 3.29 and 2 at 3.49 Å)", "Fe": "4 Si (2 at 2.40, 1 at 2.45 and 1 at 2.57 Å), 2 Fe at 2.69 Å and 6 Sc at 2.93 to 3.19 Å", "Si": "4 Fe (2 at 2.40, 1 at 2.45 and 1 at 2.57 Å) and 5 Sc (2 at 2.71, 2 at 2.73 and 1 at 2.79 Å)"}, "shortest_distances_of_other_pairs_Å": {"Si–Si": 3.66}, "lowest_mixture_of_other_formulas": [{"formula": "Sc3Fe2Si3", "space_group": "Cmcm", "share_of_atoms": 0.593, "formation_energy_eV_per_atom": -0.675, "structure_is_from": "the Materials Project"}, {"formula": "Sc2Fe3Si", "space_group": "P6_3/mmc", "share_of_atoms": 0.222, "formation_energy_eV_per_atom": -0.434, "structure_is_from": "the Materials Project"}, {"formula": "ScFe2Si2", "space_group": "Pbcm", "share_of_atoms": 0.185, "formation_energy_eV_per_atom": -0.567, "structure_is_from": "the Materials Project"}], "energy_above_that_mixture_meV_per_atom": -7}, "structure": {"cell": {"a": 6.606, "b": 3.662, "c": 7.627}, "sites": [["Sc", "4c", -0.0316, 0.25, 0.1769], ["Fe", "4c", 0.3676, 0.25, 0.9407], ["Si", "4c", 0.2305, 0.25, 0.6249]], "relaxed_in": "r²SCAN", "before_relaxation": {"source": "a calculated one from the Materials Project", "space_group": "Pnma", "cell": {"a": 6.535, "b": 4.054, "c": 6.664}, "sites": [["Sc", "4c", 0.0126, 0.25, 0.1913], ["Fe", "4c", 0.3465, 0.25, 0.9378], ["Si", "4c", 0.2008, 0.25, 0.6077]]}}, "notes_on_the_results": {"notes": ["The crystal's relaxation moved far from the starting structure.", "Another structure of this formula, one built by analogy with a form of ScMnSi, in space group P-62m, lies 17 meV per atom above the crystal.", "In its magnetic order, a distortion shifts atoms by up to 0.02 Å, which is averaged out in the structure that is given."]}, "run_times": {"relaxation_and_ground_state": ["r²SCAN single point, 11 runs (12 atoms): from 19 s (270 k-points, light settings) to 89 s (240 k-points, spin-polarised, light settings) on 4 vCPUs, summing to 11 min.", "r²SCAN single point, 8 runs (spin-polarised, light settings): from 4 s (12 atoms, 270 k-points) to 12 s (24 atoms, 144 k-points) on one H100 GPU, summing to 59 s.", "r²SCAN single point, 12 runs (spin-polarised): from 12 s (12 atoms, 216 k-points, light settings) to 82 s (24 atoms, 240 k-points) on 16 vCPUs, summing to 5.1 min.", "r²SCAN relaxation, 4 runs (spin-polarised): from 38 s (12 atoms, 216 k-points, 5 steps) to 5.8 min (12 atoms, 224 k-points, 21 steps) on 16 vCPUs, summing to 11 min.", "r²SCAN relaxation, 2 runs (24 atoms, 108 k-points, spin-polarised): 32 s (6 steps) and 63 s (11 steps) on one H100 GPU.", "r²SCAN single point with band energies (24 atoms, 240 k-points, bands at 192 k-points, spin-polarised): 2.2 min on 16 vCPUs (AMD EPYC).", "Together these used 5.6 vCPU-hours and 2.6 min of an H100."]}}